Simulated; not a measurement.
{"material": "amorphous Ge₈Se₉₂", "family": "infrared chalcogenide glasses", "design": {"base": "Se", "second": "Ge", "second_percent": 8, "third": null, "third_percent": 0, "fourth": null, "fourth_percent": 0}, "nominal_atomic_percent": {"Ge": 8.0, "Se": 92.0}, "method": "A learned potential (a NEP) cooled 6 melts of about 100 atoms (starting temperature 1200 K) at 0.7 K/ps, under 0.3 GPa, and another, PET-MAD, annealed them. r²SCAN+rVV10 then relaxed each glass's atoms and volume at 0 K. The melts were cooled under a load, which was chosen to bring six trial glasses near their measured densities. So fast a quench leaves more disorder than a real glass has, and the composition may really crystallise or unmix. VASP then calculated the cells in r²SCAN+rVV10 at one k-point, without spin. A cell counts as relaxed if no force is over 0.15 eV/Å. A learned potential proposes how the ions follow a strain or a field, and directions in which it slides are pinned. That can leave one cell's modulus a fifth too high. The moduli are Voigt's averages, an upper bound. Neighbours are counted within 0.4 Å of the sum of their covalent radii but not across four-membered rings, and their means are over the atoms. The mean bond length averages each kind of bond's median. The formation energy is from the elements' crystals and molecules, whose runs had their own cutoff and k-meshes, with no correction. The electrons' responses are plain r²SCAN's. The spectrum is of independent electrons on a finer mesh, with the empty bands raised by HSE06's shift. Tauc's line is fitted where α is 100,000 to 400,000 per cm. The index is at 1550 nm, from that spectrum alone. The index leaves out the defects' absorption, below the Tauc gap or under 0.25 eV in r²SCAN. A nearly gapless cell's index can be a fifth from the others'.", "check_against_measurements": {"summary": "Against measurements on chalcogenide films and glasses, this method's mean error, and its root-mean-square error in a change, were: density 3% low and 4% (32 cases, and 1 with no value); Young's modulus 14% low and 20% (32 cases); index 7% high and 11% (18 cases); dielectric constant κ 4% high and 24% (8 cases, and 2 with no value); Tauc gap 22% low and 29% (27 cases). Over amorphous materials of all sorts, they were 1% high and 2% for 50 bond lengths, and 1% high and 13% for 53 coordination numbers. Between like materials the Tauc gap did no better than predicting no change. There were too few cases to judge dielectric constant κ. No formation energy or thermal conductivity was compared.", "properties": {"density": {"bar": "met", "least_change_taken_as_resolved": "10%"}, "Young's modulus": {"bar": "missed, with an error in a change of 20%, against a bar of 13% and 44% for predicting no change", "least_change_taken_as_resolved": "22%"}, "refractive index": {"bar": "missed, with an error in a change of 11%, against a bar of 3.5% and 22% for predicting no change", "least_change_taken_as_resolved": "13%"}, "mean bond length": {"bar": "missed, with an error in a change of 2.7% among films, against a bar of 2% and 22% for predicting no change", "least_change_taken_as_resolved": "4%"}, "mean coordination number": {"bar": "missed, with an error in a change of 13% (15% among films), against a bar of 10% and 69% for predicting no change", "least_change_taken_as_resolved": "17%"}}, "failed": {"Tauc gap, between like materials": "an error in a change of 29%, against a bar of 9% and 24% for predicting no change"}}, "remarks": ["Tauc's line is fitted to the cells' mean r²SCAN spectrum of independent electrons, raised by that much, where α is 100,000 to 400,000 cm⁻¹."], "density_g_per_cm3": {"mean": 4.194, "standard_error": 0.018, "cells": 6}, "youngs_modulus_gpa": {"mean": 11.9, "standard_error": 0.85, "cells": 6}, "refractive_index": {"mean": 2.578, "standard_error": 0.018, "cells": 4}, "static_dielectric_constant": {"mean": 7.865, "standard_error": 0.199, "cells": 2}, "tauc_gap_ev": {"mean": 1.594, "standard_error": 0.026, "cells": 4}, "mean_coordination": {"mean": 2.16, "standard_error": 0.0, "cells": 6}, "mean_bond_length_angstrom": {"mean": 2.365, "standard_error": 0.001, "cells": 6}, "formation_energy_ev_per_atom": {"mean": 0.018, "standard_error": 0.004, "cells": 6}, "reuss_lower_bound_on_youngs_modulus_gpa": 9.799, "neighbours": {"Ge": {"Se": {"number": 4.0, "median_distance_angstrom": 2.388}}, "Se": {"Ge": {"number": 0.348, "median_distance_angstrom": 2.388}, "Se": {"number": 1.652, "median_distance_angstrom": 2.355}}}, "spectrum": {"note": "Near and below the gap it includes the defect states that so fast a quench leaves.", "photon_energy_ev": [0.6, 1.1, 1.6, 2.1, 2.6, 3.1, 3.6, 4.1, 4.6], "epsilon_2": [0.0, 0.489, 0.157, 1.487, 4.451, 6.677, 7.513, 7.36, 6.533]}, "notes_on_the_results": {"remarks": ["Cell 1 gave no response to a field. Its gap in r²SCAN is under 0.25 eV, which is too narrow for a finite field.", "Cell 2 gave no response to a field. The electrons didn't reach self-consistency.", "HSE06's highest filled and lowest empty levels at Γ, which may be a defect's, lie 0.24, 1.89, 2.01, 1.81 eV apart in the cells. It puts the six levels on each side of the gap 0.60 eV further apart, on average, than r²SCAN does.", "The cells' own indices are 2.627, 2.551, 2.556, 2.577, and those cells' mean density is 4.182 g/cm³."]}, "run_times": ["melt and quench on a learned NEP in LAMMPS, and an anneal on PET-MAD-S 1.6, 6 runs (100 atoms): 702 to 1,463 s each on 4 vCPUs (AMD EPYC, Intel Xeon).", "r²SCAN+rVV10 relaxation in VASP, 6 runs (100 atoms): 547 to 2,781 s each on 16 vCPUs (AMD EPYC, Intel Xeon).", "r²SCAN response to a field in VASP, with no result, 2 runs: 156 to 4,173 s each on 16 vCPUs (AMD EPYC, Intel Xeon).", "r²SCAN+rVV10 elastic constants in VASP, 6 runs (100 atoms): 641 to 1,392 s each on 16 vCPUs (AMD EPYC, Intel Xeon).", "HSE06 levels in VASP, 4 runs (100 atoms): 151 to 530 s each on 16 vCPUs (AMD EPYC, Intel Xeon).", "r²SCAN optical spectrum in VASP, 4 runs (100 atoms): 411 to 711 s each on 16 vCPUs (Intel Xeon).", "r²SCAN response to a field in VASP, 2 runs (100 atoms): 1,929 to 1,934 s each on 16 vCPUs (AMD EPYC, Intel Xeon).", "r²SCAN+rVV10 force constants in VASP, 2 runs (100 atoms): 396 to 436 s each on 16 vCPUs (AMD EPYC, Intel Xeon)."]}